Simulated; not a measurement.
{"formula": "Cs2CaEuBi2", "space_group": "P-4m2", "property": "refractive index and optical absorption", "method": {"name": "r²SCAN+rVV10 by independent particles, moved to HSE06's gap, without excitons, local fields, phonons or spin–orbit coupling", "program": "dft", "known_error": "In our test on PbTe, whose gap spin–orbit coupling nearly closes, this method falsely made it a solar cell of 28% efficiency."}, "notes": ["Spin–orbit coupling, which is left out, may change the gap and this spectrum.", "The onsets share the error of HSE06's gap. In our tests on three rock-salt chalcogenides of divalent europium, HSE06's gap was 1 to 1.5 eV narrower than the measured one, and we have no test on its other compounds.", "The remaining notes are on the crystal's structure and ground state.", "r²SCAN can make the volume of a compound of divalent Eu 5% too small.", "r²SCAN puts europium's filled 4f states too high, so the real gap may be much wider than r²SCAN's.", "The ground state's two gaps alone don't show whether spin–orbit coupling has inverted the bands.", "With spin–orbit coupling a gap in r²SCAN+rVV10 is usually too narrow, unless the bands are inverted, so it needn't be nearer the real one than the gap without.", "r²SCAN+rVV10 can choose the wrong magnetic order, or give one to a crystal that really has none."], "caution": "Some of these results are doubtful; see the notes after them.", "values": {"refractive_index_at_long_wavelengths": 2.44, "electronic_permittivity": 5.94, "refractive_index_at_589_nm": 2.74, "refractive_index_at_589_nm_by_polarisation": {"across c": 2.77, "along c": 2.69}, "birefringence_at_long_wavelengths": 0.019, "birefringence_at_589_nm": 0.084, "abbe_number": null, "onset_of_direct_absorption_at_1_per_μm_eV": 1.66, "onset_above_band_gap_eV": 0.18, "onset_of_direct_absorption_at_10_per_μm_eV": 3.18, "direct_absorption_at_589_nm_per_μm": 4.7, "efficiency_of_an_ideal_solar_cell_0.5_μm_thick_by_direct_absorption_percent": 24.9}, "structure": {"cell": {"a": 5.557, "c": 8.91}, "sites": [["Cs", "2g", 0, 0.5, 0.3657], ["Ca", "1a", 0, 0, 0], ["Eu", "1b", 0.5, 0.5, 0], ["Bi", "2g", 0, 0.5, 0.8055]], "relaxed_in": "r²SCAN+rVV10", "starting_structure": "a calculated one from the Open Quantum Materials Database"}, "ground_state": {"method": "r²SCAN+rVV10", "program": "dft", "energy_above_hull_meV_per_atom": 1, "magnetic_order": "antiferromagnetic"}, "notes_on_the_results": {"notes": ["Spin–orbit coupling takes much of r²SCAN+rVV10's gap, so this spectrum, which lacks it, may be far from the real one.", "Every transition is moved up by 1.15 eV, which makes the least direct gap 1.49 eV, as in HSE06. That is also its band gap.", "The transition across r²SCAN+rVV10's least direct gap is weak: its Kane energy 2|p|²/m is 0.02 eV, as a mean over polarisations (0.02 across c and 0.00 along c). That is summed over the 6 transitions within about 0.03 eV of the lowest. The first transition at that point whose mean Kane energy is 1 eV or more lies 1.55 eV higher.", "The polarisations' onsets lie close together: their spread, from where one reaches 1 per μm to where all do, is 0.03 eV.", "Up to 8 eV, the mean ε₂, smoothed by 0.1 eV, has peaks of 1.6 at 2.3 eV and 11 at 4.1 eV.", "Light of 589 nm lies above the direct gap, so the index there is the real part of a complex one, which we haven't tested and which can change fast with the wavelength. The mean index doesn't rise from 656 nm to 486, where it is 2.78 and 2.65, so it has no Abbe number.", "Sunlight (AM1.5G) offers 29.5 mA/cm² above the band gap of 1.49 eV, of which a film 500 nm thick on a mirror, with no reflection at its front, absorbs 22.9. With only the radiative loss of a perfect absorber with that gap, a film's efficiency would be 24.9%. That is as uncertain as the absorption near the edge.", "The shift exceeds the gap that it corrects, so the strength of the absorption near the edge is uncertain. Where that absorption is strong, the index is uncertain too, even at long wavelengths. In a magnet one shift for all transitions is crude, and those within an ion's own shell, which colour many such crystals, are missing. With Bi, spin–orbit coupling could lower the edge by anything from almost nothing to about 1.2 eV, and no value from this spectrum is corrected for that. If p, d or f levels of Bi form a band edge, spin–orbit coupling mixes them, which can brighten a weak or forbidden transition, though not one that parity forbids. r²SCAN+rVV10 misplaces the f levels of Eu, so the transitions from or to them are unreliable."]}, "run_times": {"this_property": ["HSE06 single point with band energies (12 atoms, 3×3×3 k-mesh, bands at 5 k-points, spin-polarised): 54 s on 16 vCPUs (AMD EPYC).", "r²SCAN+rVV10 single point with independent-particle optics (12 atoms, 96 k-points, 48-point k-mesh for the optics, 199 bands, k·p interpolation between the k-points, spin-polarised): 74 s on 16 vCPUs (AMD EPYC).", "r²SCAN+rVV10 single point with independent-particle optics (12 atoms, 96 k-points, 1 k-point for the optics, 52 empty bands, spin-polarised): 61 s on 16 vCPUs (Intel Xeon).", "Together these used 50 vCPU-minutes."]}}